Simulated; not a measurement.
{"formula": "Mn8Ru", "space_group": "I4/mmm", "property": "optical response and colour of a metal", "method": {"name": "r²SCAN", "program": "dft", "known_error": "In our tests on 21 metals, its reflectance near 633 nm missed the measured one by 4 percentage points in the median, but by 19 to 28 in copper, TiN and AuAl₂, and in an earlier test by 38 in VN."}, "notes": ["The spectrum is that of independent particles, without local fields or spin–orbit coupling. The free electrons' damping isn't calculated, but taken as 0.1 eV. The transitions between bands are smeared by 0.1 eV, and their lifetimes, which would smooth peaks and dips, are left out.", "A reflectance is a flat surface's at normal incidence, and the colour is that of its mirror reflection in daylight. They and ε are means over polarisations. The film is free-standing and has that mean ε, and the sunlight is AM1.5G. The sphere is far smaller than the wavelength, and a value for a range is a mean over photon energy.", "These are the figures of the magnetic order that is given, and can change much with that order. The plasma energy and colour can be far off if the moments are false.", "The lowest plasmon is taken as the first energy at which ε₁ rises through zero with an ε₂ under 2, or under 5 if that zero is sharp. The strongest peak of energy loss can lie far higher. Over 8 eV ε₁ often grazes zero, so the plasmon can be many eV wide, and another zero could have counted. Its energy hasn't been tested against measurement.", "The remaining notes are on the crystal's structure and ground state.", "r²SCAN can give a metal moments that are too large, or that the real one lacks, and can choose the wrong order.", "r²SCAN's large moments on Mn made several metals' volumes over 5% too large in our tests."], "values": {"unscreened_plasma_energy_of_free_electrons_eV": 2.52, "least_unscreened_plasma_energy_over_polarisations_eV": 1.75, "polarisation_of_plasmon_and_onset": "along c", "lowest_plasmon_eV": 12.54, "interband_onset_eV": null, "reflectance_percent": {"450 nm": 56, "550 nm": 57, "633 nm": 56, "650 nm": 55}, "permittivity_at_633_nm": {"ε1": 5.2, "ε2": 27}, "interband_ε2": {"0.5 eV": 41, "0.75 eV": 33, "1 eV": 43, "1.25 eV": 40, "1.5 eV": 32, "2 eV": 27, "3 eV": 19, "5 eV": 8.4}, "colour_CIELAB": {"L*": 80, "a*": -1, "b*": 0, "C*": 1}, "sunlight_absorbed_by_an_opaque_piece_percent": 42, "daylight_through_a_10_nm_film_percent": 17, "width_of_hyperbolic_range_eV": 0.0, "absorption_of_a_small_sphere_in_water_um2_per_um3": {"400 to 700 nm": 11, "700 to 1350 nm": 3.8}, "mean_interband_ε2_from_800_to_2500_nm": 38}, "structure": {"cell": {"a": 8.001, "c": 3.906}, "sites": [["Mn", "8h", 0.3348, 0.3348, 0], ["Mn", "8i", 0.33, 0, 0], ["Ru", "2a", 0, 0, 0]], "relaxed_in": "r²SCAN", "starting_structure": "a calculated one from the Alexandria database"}, "ground_state": {"method": "r²SCAN", "program": "dft", "energy_above_hull_meV_per_atom": 7, "magnetic_order": "ferrimagnetic"}, "notes_on_the_results": {"notes": ["The free electrons' plasma energy is 2.52 eV (1.8 across c and 3.6 along c). The plasmon is given for light polarised along c, where the crystal conducts best. That polarisation's ε₁ first rises through zero at 0.68 eV, but with an ε₂ of 28 that is too damped to count as a plasmon. The lowest zero that is sharp, or has little loss, is the plasmon at 12.54 eV.", "Up to 8 eV, the mean ε₂ of the transitions between bands has a local peak of 44 at 1.1 eV. For light polarised along c, the ε₂ of the transitions between bands is already over 1 at 0.3 eV, the lowest energy that is looked at, so no onset is given. A clear window, in which it stays under 1 just above the plasmon, is looked for only where the plasmon lies under 5 eV.", "At 633 nm, depending on the polarisation, it reflects 57% across c and 53% along c, a contrast of 4 points.", "The absorption of a small sphere of it in water has no strong, clear peak between 0.5 and 5 eV, but rises to 63 μm² per μm³ by 5 eV. The sphere's plasmon needs ε₁ near −3.5 and a small ε₂.", "From 0.3 eV, the lowest energy that is looked at, to 0.67 eV, ε₁ is negative for one polarisation and positive for another, and that is the widest of several such stretches. But to count as hyperbolic it has to be larger in size than ε₂ in both, and no such range is 0.05 eV wide. Within that stretch it comes nearest at 0.40 eV, where ε is 36 + 50i across c and −59 + 62i along c.", "The remaining notes are on the crystal's structure and ground state.", "Its opposed Mn moments are equal, as in an antiferromagnet, and it counts as ferrimagnetic only because no symmetry relates their sites."]}, "run_times": {"this_property": ["r²SCAN single point with independent-particle optics (9 atoms, 648 k-points, 155 bands, k·p interpolation between the k-points, spin-polarised): 2.7 min on 4 vCPUs (AMD EPYC)."]}}